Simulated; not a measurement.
{"material": "Pm-3m ScPd₃(111) on Pm-3m VRh₃(111)", "family": "joints between two conductors", "design": {"substrate": "VRh3", "film": "ScPd3", "fit": 1}, "method": "One abrupt interface between two stoichiometric slabs in vacuum, at 0 K, with the film strained to the substrate. Indices are on the axes of each space group's standard setting. Each crystal was relaxed beforehand in r²SCAN+rVV10 in VASP. The learned potential PET-MAD ranked its faces and endings, and with D3 chose the arrangement, and but for magnetic metals and some other magnets set the film's thinning and inner displacements and each slab's far face, which DFT holds as they are. r²SCAN+rVV10 in our DFT code (PAW, 480 eV, dipole correction) relaxed up to 6 Å on each side of the interface, and the same atoms of each slab alone, for up to three pairs of endings. The values are those of the pair with the highest work of separation less the cost of its two cuts, which is the potential's less what the bare slabs gain in DFT.", "check_against_measurements": {"summary": "The works were compared with published values for 30 pairs. The 6 pairs of solid elements, whose values rest on estimated surface energies, were 0.27 J/m² off (root mean square), but the 24 of a metal on a carbide, nitride or boride, mostly measured as liquid drops and then raised by 28% (the median by which the solid metals' calculated surface energies exceed their liquids' measured surface tensions), were 1.3 J/m² too high on average, and their differences hardly beat predicting none (1.15 against 1.26 J/m²). The work functions of 41 faces, nearly all of elements, were 0.31 eV off, and 0.11 eV too low on average. Works between other compounds, and the distance, are unchecked. About a fifth of the library was added after this comparison: most of its magnets, ordered alloys and semimetals, every crystal of over 24 atoms, and those with Pr, Nd or a noble gas.", "properties": {"work of separation": {"bar": "missed, with an error in a change of 1.18 J/m², against a bar of 0.45 and 1.44 for predicting no change", "least_change_taken_as_resolved": "1.45 J/m²"}, "contact potential": {"bar": "missed, with an error in a change of 0.41 eV, against a bar of 0.30 and 0.82 for predicting no change", "least_change_taken_as_resolved": "0.45 eV"}}}, "warnings": ["Nothing tests how far the two crystals would react in time, or whether this interface could be grown. Other faces, endings or oxygen contents can give very different values."], "substrate": {"formula": "VRh3", "space_group": "Pm-3m", "lattice_lengths_A": [3.769, 3.769, 3.769], "face": "(111)", "cells_in_the_ending": 1, "outer_planes_before_relaxing": "VRh₃, VRh₃ at 2.2 Å", "on_the_relaxed_bare_face": "each element's outermost atom lies at a depth of 0.0 Å for Rh and 0.2 Å for V", "bare_work_function_eV": 5.16}, "film": {"formula": "ScPd3", "space_group": "Pm-3m", "lattice_lengths_A": [3.966, 3.966, 3.966], "face": "(111)", "cells_in_the_ending": 1, "outer_planes_before_relaxing": "ScPd₃, ScPd₃ at 2.3 Å", "on_the_relaxed_bare_face": "each element's outermost atom lies at a depth of 0.0 Å for Pd and 0.1 Å for Sc", "note": "The lattice lengths are the unstrained crystal's, and the bare levels the strained film's.", "bare_work_function_eV": 4.65}, "fit": "1 cell of ScPd₃(111) on 1 of VRh₃(111), with [01-1] along [10-1], in 24.6 Å² and 48 atoms; the film is strained by −5.0% and −5.0% in the plane and +3.8% along its normal", "values": {"work_of_separation_J_per_m2": 4.57, "shortest_distance_across_A": 2.72, "contact_potential_eV": -0.51}, "standard_errors": {}, "definitions": {"work_of_separation_J_per_m2": "The energy to part the interface into two relaxed slabs, with the film still strained.", "shortest_distance_across_A": "The shortest distance between an atom of the substrate and one of the film.", "contact_potential_eV": "The film's work function less the substrate's, on the bare faces that join."}, "search": ["the learned potential PET-MAD, with D3's dispersion, relaxed 32 placings, and has a work of separation of 4.78 J/m² for this one", "VRh₃ ends, before relaxing and in one cell of its face, in VRh₃, VRh₃ at 2.2 Å", "ScPd₃ ends, before relaxing and in one cell of its face, in ScPd₃, ScPd₃ at 2.3 Å"], "other_endings": [], "bonding": "shortest distance across 2.72 Å (Pd–V, the film's atom first); contacts within 1.17 times their covalent radii and 0.7 Å of both atoms' shortest: Pd–V 12.2 per nm² at 2.72–2.73 Å, Pd–Rh 24.4 per nm² at 2.74–2.75 Å, Sc–Rh 12.2 per nm² at 2.84 Å", "structure": {"cell_A": [[5.331, 0.0, 0.0], [-2.665, 4.616, 0.0], [0.0, 0.0, 38.4]], "symbols": "V Rh Rh Rh V Rh Rh Rh V Rh Rh Rh V Rh Rh Rh V Rh Rh Rh V Rh Rh Rh Sc Pd Pd Pd Sc Pd Pd Pd Sc Pd Pd Pd Sc Pd Pd Pd Sc Pd Pd Pd Sc Pd Pd Pd", "substrate_atoms": 24, "positions_from_the_learned_potential_A": [[2.67, 1.54, 6.91], [-1.32, 3.83, 6.75], [0.0, 1.57, 6.76], [1.3, 3.84, 6.75], [-0.01, 3.08, 8.78], [4.0, 0.77, 8.91], [2.66, 3.09, 8.91], [1.32, 0.77, 8.91], [0.01, 0.0, 11.13], [1.33, 2.31, 11.07], [2.67, 0.0, 11.07], [3.99, 2.31, 11.08], [2.67, 1.54, 13.18], [-1.33, 3.85, 13.24], [0.0, 1.54, 13.24], [1.33, 3.85, 13.24], [0.0, 3.08, 15.47], [4.0, 0.76, 15.41], [2.67, 3.07, 15.4], [1.33, 0.77, 15.41], [-2.66, 4.61, 17.53], [1.32, 2.32, 17.54], [0.0, 4.59, 17.54], [-1.31, 2.32, 17.54], [2.67, 4.61, 31.65], [0.01, 4.6, 31.59], [-1.32, 2.31, 31.59], [1.33, 2.3, 31.59], [0.01, 3.07, 29.27], [2.67, 3.07, 29.27], [1.33, 0.76, 29.27], [4.0, 0.76, 29.27], [2.67, 1.53, 26.91], [0.01, 1.53, 26.91], [1.34, 3.84, 26.91], [-1.33, 3.84, 26.91], [-2.66, 4.61, 24.54], [0.01, 4.61, 24.54], [-1.33, 2.3, 24.54], [1.34, 2.3, 24.54], [0.0, 3.07, 22.19], [2.67, 3.08, 22.18], [1.33, 0.77, 22.18], [4.0, 0.77, 22.18], [2.67, 1.54, 19.89], [0.0, 1.53, 19.81], [1.35, 3.85, 19.82], [-1.34, 3.85, 19.81]], "relaxed_positions_A": [[2.67, 1.54, 6.91], [-1.32, 3.83, 6.75], [0.0, 1.57, 6.76], [1.3, 3.84, 6.75], [-0.01, 3.08, 8.78], [4.0, 0.77, 8.91], [2.66, 3.09, 8.91], [1.32, 0.77, 8.91], [0.01, 0.0, 11.13], [1.33, 2.31, 11.07], [2.67, 0.0, 11.07], [3.99, 2.31, 11.08], [2.67, 1.54, 13.21], [-1.33, 3.85, 13.25], [0.0, 1.54, 13.24], [1.34, 3.85, 13.24], [-0.0, 3.08, 15.48], [3.99, 0.77, 15.41], [2.66, 3.09, 15.42], [1.32, 0.77, 15.42], [-2.66, 4.61, 17.57], [1.31, 2.32, 17.55], [-0.0, 4.59, 17.54], [-1.31, 2.32, 17.54], [2.66, 4.62, 31.69], [-0.0, 4.61, 31.63], [-1.33, 2.32, 31.63], [1.32, 2.31, 31.63], [-0.0, 3.08, 29.31], [2.66, 3.08, 29.31], [1.32, 0.77, 29.31], [3.99, 0.77, 29.31], [2.66, 1.54, 26.95], [-0.0, 1.54, 26.95], [1.33, 3.85, 26.95], [-1.34, 3.85, 26.95], [-2.67, 4.62, 24.58], [-0.0, 4.62, 24.58], [-1.34, 2.31, 24.58], [1.33, 2.31, 24.58], [0.0, 3.08, 22.24], [2.67, 3.08, 22.21], [1.33, 0.77, 22.21], [4.0, 0.77, 22.21], [2.67, 1.54, 19.92], [0.0, 1.53, 19.83], [1.34, 3.85, 19.83], [-1.34, 3.85, 19.82]], "largest_force_eV_per_A": 0.014}, "run_times": ["structure search with the learned potential PET-MAD and D3 (48 atoms): 162 s on 16 vCPUs (Intel Xeon).", "r²SCAN+rVV10 relaxation of a slab in our DFT code, 3 runs (24 to 48 atoms): 50 to 138 s each on 16 vCPUs (Intel Xeon).", "r²SCAN+rVV10 single point of a slab in our DFT code, 3 runs (24 to 48 atoms): 30 to 198 s each on 16 vCPUs (AMD EPYC, Intel Xeon)."]}